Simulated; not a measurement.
{"formula": "YBiHgO4", "space_group": "C2/m", "property": "electric field gradients and quadrupole couplings", "method": {"name": "r²SCAN", "program": "dft", "known_error": "These runs use's own PAW data, which differ from the ground state's."}, "notes": ["Spin–orbit coupling is left out, which can move the gradients at and beside Bi and Hg. In our tests it moved some heavy elements' by next to nothing, and Bi's in Bi₂Se₃ by over half.", "We haven't compared a gradient at Hg with measurement, so the known error doesn't cover it.", "The remaining notes are on the crystal's structure and ground state.", "With spin–orbit coupling a gap in r²SCAN is usually too narrow, so it needn't be nearer the real one than the gap without."], "caution": "Some of these results are doubtful; see the notes after them.", "structure": {"cell": {"a": 13.516, "b": 3.686, "c": 10.448, "beta": 122.12}, "sites": [["Y", "4i", 0.1258, 0, 0.467], ["Bi", "4i", 0.345, 0, 0.2004], ["Hg", "4i", 0.3919, 0, 0.8384], ["O", "4i", 0.0808, 0, 0.6498], ["O", "4i", 0.2667, 0, 0.3999], ["O", "4i", 0.3166, 0, 0.9575], ["O", "4i", 0.4603, 0, 0.7092]], "relaxed_in": "r²SCAN", "starting_structure": "a calculated one, made by putting other elements into a structure from the Materials Project or the Crystallography Open Database and relaxing it with the learned potential PET-OMat"}, "values": {"sites": {"Y": {"Vzz_1e21_V_per_m2": 2.49, "asymmetry": 0.96}, "Bi": {"Vzz_1e21_V_per_m2": 16.7, "asymmetry": 0.26, "Vzz_axis": "at 63° to its shortest bond (to O)", "isotope": "209Bi", "quadrupole_coupling_size_MHz": 170, "highest_NQR_line_MHz": 28.2}, "Hg": {"Vzz_1e21_V_per_m2": -67.1, "asymmetry": 0.1, "isotope": "201Hg", "quadrupole_coupling_size_MHz": 628, "highest_NQR_line_MHz": 314}, "O1": {"Vzz_1e21_V_per_m2": -3.97, "asymmetry": 0.99, "isotope": "17O", "quadrupole_coupling_size_MHz": 2.46, "highest_NQR_line_MHz": 0.651}, "O2": {"Vzz_1e21_V_per_m2": 1.18, "asymmetry": 0.56, "isotope": "17O", "quadrupole_coupling_size_MHz": 0.729, "highest_NQR_line_MHz": 0.207}, "O3": {"Vzz_1e21_V_per_m2": 13.1, "asymmetry": 0.16, "isotope": "17O", "quadrupole_coupling_size_MHz": 8.11, "highest_NQR_line_MHz": 2.42}, "O4": {"Vzz_1e21_V_per_m2": 10.6, "asymmetry": 0.39, "isotope": "17O", "quadrupole_coupling_size_MHz": 6.56, "highest_NQR_line_MHz": 1.91}}}, "ground_state": {"method": "r²SCAN", "program": "dft", "energy_above_hull_meV_per_atom": 39, "magnetic_order": "none"}, "notes_on_the_results": {"notes": ["The gradients are for atoms at rest. Vzz is the tensor's principal value of largest size. A coupling is the size of eQVzz/h, for the isotope's tabulated quadrupole moment Q (Stone, IAEA, INDC(NDS)-0833, 2021, and for Bi arXiv:2503.19488). A site's number counts its element's sites in the structure's order.", "By Löwdin's projections in the DFT code, Bi's p orbital along the axis of Vzz holds 0.52 electrons, and the two across it 0.55 each on average. These counts move charge from anions to cations, so they compare only between sites with like neighbours, and to about 0.03 electron. In our tests an imbalance of under 0.2 electron followed the gradient poorly.", "Where the asymmetry is near 1, Vzz's sign and axis say little.", "The remaining notes are on the crystal's structure and ground state.", "Without spin–orbit coupling, a wide gap in r²SCAN of an oxide of Bi is typically within about 10% of the measured edge of absorption."]}, "run_times": {"this_property": ["r²SCAN single point with electric field gradients (14 atoms, 180 k-points): 60 s on 4 vCPUs (Intel Xeon).", "r²SCAN single point (14 atoms, 180 k-points): 38 s on 4 vCPUs (Intel Xeon).", "Together these used 6.5 vCPU-minutes."]}}